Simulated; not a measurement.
{"series": "Loss of X from InX3 as a radical, in the gas", "what_changes": "the ligand X", "about": "These values are gathered from the members' own records, and the series may have further members that aren't given here. A pair of members is compared in the methods that have both. The methods disagree on it if two put it in opposite orders, each by more than any stated margin, and it's otherwise too close to tell if one is within that margin. Signs are counted likewise. A percentage is null where the mean size is within the margin. Agreement between methods doesn't show that they're right.", "quantities": [{"quantity": "the reaction's enthalpy at 298 K, in kJ/mol", "methods_and_checks": ["Single points, in Gaussian bases, on PBE0-D3(BJ) structures, with shared vibrational and spin–orbit terms. CCSD(T) is in a triple-zeta basis, with MP2's correction to quadruple zeta. A member may never have been made. The check that follows covers only the members that are marked as within it. On 36 measured main-group bond enthalpies (nearly all to H, halogens or alkyls, and none of them to Ga or In), ωB97M-V is off by a mean of 10 kJ/mol (3.1%), and passes the marks that were set beforehand."], "members": [{"member": "In(MeCp)3 (X = MeCp, methylcyclopentadienyl)", "note": "In PBE0-D3(BJ), In(MeCp)2 has a rearranged form, with 1 C–In bond broken, that is about 13 kJ/mol lower. The values are for the intact form.", "ωB97M-V": 207.0, "PBE0-D3(BJ)": 193.7, "r²SCAN-D4": 178.8, "ωB97M(2)": 212.9, "CCSD(T)": 204.1}, {"member": "In(allyl)3 (X = allyl, allyl)", "note": "The DFT code warned of allyl in CCSD(T) (reference not lowest), so that method's value is less sure.", "ωB97M-V": 188.6, "PBE0-D3(BJ)": 169.7, "r²SCAN-D4": 147.1, "ωB97M(2)": 193.0, "CCSD(T)": 187.6}, {"member": "InH3 (X = H)", "ωB97M-V": 303.3, "PBE0-D3(BJ)": 288.2, "r²SCAN-D4": 289.4, "ωB97M(2)": 301.5, "CCSD(T)": 301.3}, {"member": "InMe3 (X = Me)", "ωB97M-V": 269.9, "PBE0-D3(BJ)": 256.8, "r²SCAN-D4": 239.1, "ωB97M(2)": 270.3, "CCSD(T)": 265.6}, {"member": "InEt3 (X = Et)", "ωB97M-V": 242.4, "PBE0-D3(BJ)": 226.5, "r²SCAN-D4": 208.2, "ωB97M(2)": 244.6, "CCSD(T)": 241.6}, {"member": "In(nPr)3 (X = nPr, propyl)", "ωB97M-V": 252.9, "PBE0-D3(BJ)": 235.7, "r²SCAN-D4": 218.2, "ωB97M(2)": 254.4, "CCSD(T)": 251.6}, {"member": "In(iPr)3 (X = iPr, isopropyl)", "ωB97M-V": 219.3, "PBE0-D3(BJ)": 200.9, "r²SCAN-D4": 181.5, "ωB97M(2)": 223.6, "CCSD(T)": 221.6}, {"member": "In(iBu)3 (X = iBu, isobutyl)", "ωB97M-V": 256.2, "PBE0-D3(BJ)": 237.6, "r²SCAN-D4": 220.7, "ωB97M(2)": 257.4, "CCSD(T)": 254.5}, {"member": "In(tBu)3 (X = tBu, tert-butyl)", "ωB97M-V": 207.5, "PBE0-D3(BJ)": 185.3, "r²SCAN-D4": 165.5, "ωB97M(2)": 212.4, "CCSD(T)": 211.3}, {"member": "In(CF3)3 (X = CF3, trifluoromethyl)", "ωB97M-V": 246.6, "PBE0-D3(BJ)": 221.6, "r²SCAN-D4": 211.2, "ωB97M(2)": 243.1, "CCSD(T)": 239.4}, {"member": "In(vinyl)3 (X = vinyl, vinyl)", "ωB97M-V": 306.7, "PBE0-D3(BJ)": 291.2, "r²SCAN-D4": 272.2, "ωB97M(2)": 309.3, "CCSD(T)": 304.7}, {"member": "InPh3 (X = Ph)", "ωB97M-V": 319.5, "PBE0-D3(BJ)": 302.0, "r²SCAN-D4": 280.9, "ωB97M(2)": 322.7, "CCSD(T)": 318.4}, {"member": "In(SiH3)3 (X = SiH3, silyl)", "ωB97M-V": 257.9, "PBE0-D3(BJ)": 246.2, "r²SCAN-D4": 233.8, "ωB97M(2)": 256.9, "CCSD(T)": 251.6}, {"member": "In(SiMe3)3 (X = SiMe3, trimethylsilyl)", "ωB97M-V": 259.1, "PBE0-D3(BJ)": 242.2, "r²SCAN-D4": 228.6, "ωB97M(2)": 257.0, "CCSD(T)": 253.6}, {"member": "InF3 (X = F)", "ωB97M-V": 425.8, "PBE0-D3(BJ)": 409.1, "r²SCAN-D4": 417.9, "ωB97M(2)": 424.4, "CCSD(T)": 424.9}, {"member": "InCl3 (X = Cl)", "ωB97M-V": 361.9, "PBE0-D3(BJ)": 352.0, "r²SCAN-D4": 352.8, "ωB97M(2)": 360.0, "CCSD(T)": 353.5}, {"member": "InBr3 (X = Br)", "ωB97M-V": 300.7, "PBE0-D3(BJ)": 301.2, "r²SCAN-D4": 302.1, "ωB97M(2)": 310.7, "CCSD(T)": 306.2}, {"member": "InI3 (X = I)", "ωB97M-V": 238.6, "PBE0-D3(BJ)": 242.4, "r²SCAN-D4": 237.5, "ωB97M(2)": 253.2, "CCSD(T)": 247.1}, {"member": "In(NCO)3 (X = NCO, isocyanato)", "ωB97M-V": 344.1, "PBE0-D3(BJ)": 334.1, "r²SCAN-D4": 320.7, "ωB97M(2)": 350.3, "CCSD(T)": 345.2}, {"member": "In(NH2)3 (X = NH2, amido)", "ωB97M-V": 302.3, "PBE0-D3(BJ)": 285.6, "r²SCAN-D4": 271.4, "ωB97M(2)": 305.3, "CCSD(T)": 300.1}, {"member": "In(NHMe)3 (X = NHMe, methylamido)", "ωB97M-V": 262.4, "PBE0-D3(BJ)": 241.7, "r²SCAN-D4": 221.8, "ωB97M(2)": 267.1, "CCSD(T)": 263.5}, {"member": "In(NHtBu)3 (X = NHtBu, tert-butylamido)", "ωB97M-V": 279.0, "PBE0-D3(BJ)": 255.2, "r²SCAN-D4": 237.4, "ωB97M(2)": 282.2, "CCSD(T)": 278.7}, {"member": "In(NMe2)3 (X = NMe2, dimethylamido)", "note": "The DFT code warned of In(NMe2)2 in CCSD(T) (large singles), so that method's value is less sure.", "ωB97M-V": 232.4, "PBE0-D3(BJ)": 206.3, "r²SCAN-D4": 180.1, "ωB97M(2)": 237.4, "CCSD(T)": 234.0}, {"member": "In(NEtMe)3 (X = NEtMe, ethylmethylamido)", "ωB97M-V": 234.5, "PBE0-D3(BJ)": 208.7, "r²SCAN-D4": 184.5, "ωB97M(2)": 238.7, "CCSD(T)": 235.9}, {"member": "In(NEt2)3 (X = NEt2, diethylamido)", "ωB97M-V": 236.2, "PBE0-D3(BJ)": 211.5, "r²SCAN-D4": 188.7, "ωB97M(2)": 240.2, "CCSD(T)": 238.9}, {"member": "In(NiPr2)3 (X = NiPr2, diisopropylamido)", "ωB97M-V": 231.5, "PBE0-D3(BJ)": 203.6, "r²SCAN-D4": 178.3, "ωB97M(2)": 229.5}, {"member": "In(hmds)3 (X = hmds, bis(trimethylsilyl)amido)", "ωB97M-V": 357.4, "PBE0-D3(BJ)": 339.0, "r²SCAN-D4": 314.0, "ωB97M(2)": 352.7}, {"member": "In(OH)3 (X = OH, hydroxo)", "ωB97M-V": 345.8, "PBE0-D3(BJ)": 329.1, "r²SCAN-D4": 326.3, "ωB97M(2)": 350.6, "CCSD(T)": 349.4}, {"member": "In(OMe)3 (X = OMe, methoxo)", "ωB97M-V": 273.2, "PBE0-D3(BJ)": 250.6, "r²SCAN-D4": 242.5, "ωB97M(2)": 282.4, "CCSD(T)": 286.1}, {"member": "In(OEt)3 (X = OEt, ethoxo)", "ωB97M-V": 286.6, "PBE0-D3(BJ)": 262.9, "r²SCAN-D4": 256.5, "ωB97M(2)": 296.2, "CCSD(T)": 300.5}, {"member": "In(OiPr)3 (X = OiPr, isopropoxo)", "ωB97M-V": 305.3, "PBE0-D3(BJ)": 280.5, "r²SCAN-D4": 275.1, "ωB97M(2)": 313.7, "CCSD(T)": 316.3}, {"member": "In(OtBu)3 (X = OtBu, tert-butoxo)", "ωB97M-V": 310.9, "PBE0-D3(BJ)": 285.1, "r²SCAN-D4": 279.8, "ωB97M(2)": 318.4, "CCSD(T)": 321.0}, {"member": "In(OSiMe3)3 (X = OSiMe3, trimethylsiloxo)", "ωB97M-V": 369.8, "PBE0-D3(BJ)": 351.4, "r²SCAN-D4": 343.3, "ωB97M(2)": 376.1, "CCSD(T)": 379.3}, {"member": "In(SH)3 (X = SH, sulfanyl)", "ωB97M-V": 303.3, "PBE0-D3(BJ)": 295.2, "r²SCAN-D4": 289.0, "ωB97M(2)": 304.5, "CCSD(T)": 297.5}, {"member": "In(OAc)3 (X = OAc, acetato)", "note": "The DFT code warned of OAc in CCSD(T) (other roots, reference not lowest), so that method's value is less sure.", "ωB97M-V": 412.1, "PBE0-D3(BJ)": 379.6, "r²SCAN-D4": 367.8, "ωB97M(2)": 410.8, "CCSD(T)": 412.0}, {"member": "In(acac)3 (X = acac, acetylacetonato)", "ωB97M-V": 373.8, "PBE0-D3(BJ)": 357.3, "r²SCAN-D4": 362.2, "ωB97M(2)": 378.1}, {"member": "In(tfac)3 (X = tfac, trifluoroacetylacetonato)", "ωB97M-V": 378.9, "PBE0-D3(BJ)": 364.3, "r²SCAN-D4": 369.2, "ωB97M(2)": 383.5}, {"member": "In(hfac)3 (X = hfac, hexafluoroacetylacetonato)", "ωB97M-V": 388.9, "PBE0-D3(BJ)": 375.1, "r²SCAN-D4": 380.1, "ωB97M(2)": 393.7}, {"member": "In(thd)3 (X = thd, 2,2,6,6-tetramethyl-3,5-heptanedionato)", "ωB97M-V": 397.0, "PBE0-D3(BJ)": 376.9, "r²SCAN-D4": 378.4, "ωB97M(2)": 399.4}, {"member": "In(acnac)3 (X = acnac, 4-methylamino-3-penten-2-onato)", "ωB97M-V": 367.2, "PBE0-D3(BJ)": 344.6, "r²SCAN-D4": 343.6, "ωB97M(2)": 372.4}, {"member": "In(nacnac)3 (X = nacnac, N,N'-dimethyl-2,4-pentanediiminato)", "ωB97M-V": 352.9, "PBE0-D3(BJ)": 328.6, "r²SCAN-D4": 322.4, "ωB97M(2)": 358.3}, {"member": "In(Me-amd)3 (X = Me-amd, N,N'-dimethylacetamidinato)", "ωB97M-V": 326.6, "PBE0-D3(BJ)": 309.1, "r²SCAN-D4": 300.4, "ωB97M(2)": 332.9}, {"member": "In(iPr-fmd)3 (X = iPr-fmd, N,N'-diisopropylformamidinato)", "ωB97M-V": 352.8, "PBE0-D3(BJ)": 331.7, "r²SCAN-D4": 318.2, "ωB97M(2)": 354.8}, {"member": "In(iPr-amd)3 (X = iPr-amd, N,N'-diisopropylacetamidinato)", "ωB97M-V": 352.9, "PBE0-D3(BJ)": 329.3, "r²SCAN-D4": 316.7, "ωB97M(2)": 352.8}, {"member": "In(guan)3 (X = guan, N,N'-diisopropyl-2-dimethylamidoguanidinato)", "ωB97M-V": 345.7, "PBE0-D3(BJ)": 319.4, "r²SCAN-D4": 299.5, "ωB97M(2)": 339.8}, {"member": "In(triaz)3 (X = triaz, 1,3-diisopropyltriazenido)", "ωB97M-V": 344.9, "PBE0-D3(BJ)": 317.2, "r²SCAN-D4": 297.0, "ωB97M(2)": 346.2}, {"member": "In(dmae)3 (X = dmae, 2-dimethylaminoethoxo)", "ωB97M-V": 349.2, "PBE0-D3(BJ)": 312.8, "r²SCAN-D4": 296.3, "ωB97M(2)": 351.2}, {"member": "In(dmap)3 (X = dmap, 1-dimethylamino-2-propoxo)", "ωB97M-V": 355.1, "PBE0-D3(BJ)": 318.8, "r²SCAN-D4": 301.9, "ωB97M(2)": 357.2}, {"member": "In(dmamp)3 (X = dmamp, 1-dimethylamino-2-methyl-2-propoxo)", "ωB97M-V": 364.3, "PBE0-D3(BJ)": 324.1, "r²SCAN-D4": 306.8, "ωB97M(2)": 365.2}, {"member": "In(mmp)3 (X = mmp, 1-methoxy-2-methyl-2-propoxo)", "ωB97M-V": 368.3, "PBE0-D3(BJ)": 335.2, "r²SCAN-D4": 328.7, "ωB97M(2)": 372.4}, {"member": "In(dmp)3 (X = dmp, 3-dimethylaminopropyl)", "ωB97M-V": 279.7, "PBE0-D3(BJ)": 256.9, "r²SCAN-D4": 238.9, "ωB97M(2)": 276.3}], "agreement": {"margin": 4.0, "all methods": {"on_each_member's_sign": {"agree": 51, "disagree": 0}, "on_each_pair's_order": {"agree": 1131, "disagree": 58, "too_close_to_tell": 86}}, "PBE0-D3(BJ) against ωB97M-V": {"on_each_member's_sign": {"agree": 51, "disagree": 0}, "on_each_pair's_order": {"agree": 1177, "disagree": 24, "too_close_to_tell": 74}, "mean_difference": -20.1, "mean_absolute_difference_as_percent_of_the_mean_size": 6.6, "mean_absolute_difference_in_changes_between_members_as_percent_of_their_mean_size": 13.0}, "r²SCAN-D4 against ωB97M-V": {"on_each_member's_sign": {"agree": 51, "disagree": 0}, "on_each_pair's_order": {"agree": 1150, "disagree": 38, "too_close_to_tell": 87}, "mean_difference": -31.9, "mean_absolute_difference_as_percent_of_the_mean_size": 10.4, "mean_absolute_difference_in_changes_between_members_as_percent_of_their_mean_size": 23.5}, "ωB97M(2) against ωB97M-V": {"on_each_member's_sign": {"agree": 51, "disagree": 0}, "on_each_pair's_order": {"agree": 1198, "disagree": 3, "too_close_to_tell": 74}, "mean_difference": 2.92, "mean_absolute_difference_as_percent_of_the_mean_size": 1.3, "mean_absolute_difference_in_changes_between_members_as_percent_of_their_mean_size": 6.5}, "CCSD(T) against ωB97M-V": {"on_each_member's_sign": {"agree": 33, "disagree": 0}, "on_each_pair's_order": {"agree": 488, "disagree": 2, "too_close_to_tell": 38}, "mean_difference": 1.07, "mean_absolute_difference_as_percent_of_the_mean_size": 1.5, "mean_absolute_difference_in_changes_between_members_as_percent_of_their_mean_size": 10.1}}}, {"quantity": "the length of the bond that breaks, in Å", "methods_and_checks": ["Relaxed in PBE0-D3(BJ), in the DFT code. On 33 measured gas-phase bond lengths, PBE0-D3(BJ) is off by a mean of 0.009 Å (0.5%), and passes the marks that were set beforehand."], "members": [{"member": "InH3 (X = H)", "PBE0-D3(BJ)": 1.725}, {"member": "InMe3 (X = Me)", "PBE0-D3(BJ)": 2.166}, {"member": "InEt3 (X = Et)", "PBE0-D3(BJ)": 2.179}, {"member": "In(nPr)3 (X = nPr, propyl)", "PBE0-D3(BJ)": 2.183}, {"member": "In(iPr)3 (X = iPr, isopropyl)", "PBE0-D3(BJ)": 2.198}, {"member": "In(iBu)3 (X = iBu, isobutyl)", "PBE0-D3(BJ)": 2.19}, {"member": "In(tBu)3 (X = tBu, tert-butyl)", "PBE0-D3(BJ)": 2.217}, {"member": "In(CF3)3 (X = CF3, trifluoromethyl)", "PBE0-D3(BJ)": 2.219}, {"member": "In(vinyl)3 (X = vinyl, vinyl)", "PBE0-D3(BJ)": 2.14}, {"member": "InPh3 (X = Ph)", "PBE0-D3(BJ)": 2.144}, {"member": "In(SiH3)3 (X = SiH3, silyl)", "PBE0-D3(BJ)": 2.586}, {"member": "In(SiMe3)3 (X = SiMe3, trimethylsilyl)", "PBE0-D3(BJ)": 2.6}, {"member": "InF3 (X = F)", "PBE0-D3(BJ)": 1.919}, {"member": "InCl3 (X = Cl)", "PBE0-D3(BJ)": 2.295}, {"member": "InBr3 (X = Br)", "PBE0-D3(BJ)": 2.436}, {"member": "InI3 (X = I)", "PBE0-D3(BJ)": 2.639}, {"member": "In(NCO)3 (X = NCO, isocyanato)", "PBE0-D3(BJ)": 2.0}, {"member": "In(NH2)3 (X = NH2, amido)", "PBE0-D3(BJ)": 2.026}, {"member": "In(NHMe)3 (X = NHMe, methylamido)", "PBE0-D3(BJ)": 2.019}, {"member": "In(NHtBu)3 (X = NHtBu, tert-butylamido)", "PBE0-D3(BJ)": 2.037}, {"member": "In(NMe2)3 (X = NMe2, dimethylamido)", "PBE0-D3(BJ)": 2.021}, {"member": "In(NEtMe)3 (X = NEtMe, ethylmethylamido)", "PBE0-D3(BJ)": 2.035}, {"member": "In(NEt2)3 (X = NEt2, diethylamido)", "PBE0-D3(BJ)": 2.055}, {"member": "In(NiPr2)3 (X = NiPr2, diisopropylamido)", "PBE0-D3(BJ)": 2.063}, {"member": "In(hmds)3 (X = hmds, bis(trimethylsilyl)amido)", "PBE0-D3(BJ)": 2.057}, {"member": "In(OH)3 (X = OH, hydroxo)", "PBE0-D3(BJ)": 1.974}, {"member": "In(OMe)3 (X = OMe, methoxo)", "PBE0-D3(BJ)": 1.973}, {"member": "In(OEt)3 (X = OEt, ethoxo)", "PBE0-D3(BJ)": 1.979}, {"member": "In(OiPr)3 (X = OiPr, isopropoxo)", "PBE0-D3(BJ)": 1.983}, {"member": "In(OtBu)3 (X = OtBu, tert-butoxo)", "PBE0-D3(BJ)": 1.98}, {"member": "In(OSiMe3)3 (X = OSiMe3, trimethylsiloxo)", "PBE0-D3(BJ)": 1.961}, {"member": "In(SH)3 (X = SH, sulfanyl)", "PBE0-D3(BJ)": 2.378}]}]}